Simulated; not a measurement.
{"property": "capture of carriers at a defect's level", "host": "diamond", "formula": "C", "space_group": "Fd-3m", "defect": "In on a site of C", "symbol": "In_C", "level": "(+1/0)", "series": ["Capture at the levels of In_C in diamond", "Capture at the (+1/0) level of In_C in diamond, alone and with a neighbouring defect", "Capture at the (+1/0) level of defects on a site of C in diamond", "Capture at the (+1/0) level of In on a group-IV site, in several hosts"], "method": "Every value is calculated by DFT, and not measured, in our plane-wave PAW DFT code. Each is under its method's name: the screened hybrid HSE06; DD-r²SCAN, which is r²SCAN with a share of 1/ε∞ = 0.173 of unscreened exact exchange; the middle-range hybrid HISS; or plain r²SCAN, whose gap is too narrow. The cell has 216 sites, on r²SCAN's lattice, with a shifted 2×2×2 k-mesh and smooth cutoffs centred on 390 eV (HSE06, DD-r²SCAN, HISS and r²SCAN). Each charge's start came from a search of many sites, shapes and spins in r²SCAN and HSE06. HSE06 relaxed those starts. To find two states that a downhill path joins, one charge's structure is then given the other charge and relaxed. Each method relaxed both states at those spins, and followed each along the line through the minima, with closed shells kept unpolarised. Lower electronic states were searched for at both minima's structures, and not at the other points. The points take a looser SCF tolerance than the default, which moved a test's energy by under 0.2 meV. Where the carrier leaves its orbital on the defect, the difference of the two curves is extended as a straight line. Levels have Kumagai and Oba's correction (Phys. Rev. B 89, 195205), and count from that method's own band edges. Cross-sections follow Alkauskas, Yan and Van de Walle (Phys. Rev. B 90, 075202), on each method's anharmonic curves. All take HSE06's electron–phonon coupling with the bands within 26 meV of the edge, uncorrected for the cell's charge, and a point charge's Sommerfeld factor at HSE06's harmonic mean mass. That analysis is by our own code. There is no spin–orbit coupling, dispersion term, vibrational entropy or narrowing of the gap by vibrations.", "lab_check": {"result": "This kind missed most of the marks that were set before it was compared with measurements. Only its levels passed. The figures are HSE06's, mostly for Si, Ge and GaN, and no gate oxide or silicon nitride was checked.", "levels": "Passed in HSE06 and DD-r²SCAN, and missed in the other two. 55 of 57 were found, and missed by 0.13 eV on average (10% of the gap), and by up to 0.67. DD-r²SCAN's missed by 0.13, HISS's by 0.18 and r²SCAN's by 0.28. Differences within a host missed by 0.14 eV, which is 90% of their mean size, though those over 0.2 eV had the right sign in 93% of pairs. The only three in oxides (Ga₂O₃ and ZnO) were all about 0.4 eV too shallow (34 to 71% of their depth). HSE06's gaps of GaN and AlN are 8% too narrow, and the other hybrids' 5 to 16% too wide. Oxides' gaps may be further off.", "relaxation_energies": "Missed. 20 were too large by 0.17 eV on average (53% of the measured mean), as an offset and not a factor, and the other hybrids' were larger still. In GaN about 0.07 eV of that comes from how the measured ones are defined. Changes within a host were good to 28%, and those over 0.1 eV had the right sign in 96% of pairs. Ten phonon energies were 37% too low, largely as they leave out the ions beyond the cell.", "light": "Missed. All 16 energies were too low, by 0.45 eV on average (17%; DD-r²SCAN's missed by 12% and HISS's by 11%) and by up to 1.3 in ZnO, though changes over 0.2 eV within a host all had the right sign. Ten widths in GaN were within 11% on average, but their order was unreliable.", "cross_sections": "Missed badly. 30 of 44 got a value. The 16 that release under three times their relaxation energy were off by a median factor of 10, and by up to 10⁵. The other 14 were off by a median factor of about 6,000, and by up to 10¹⁰ or more, nearly all too low, as were all 7 at attractive centres.", "barriers": "Missed. The cross-sections' own had a value for only 11, which missed by 0.02 eV on average, or as much as their size. Of the 16 classical barriers on the curves, 8 were under 0.1 eV, and the rest were 0.12 to 2.3 eV. So a high barrier or a small cross-section here doesn't show that the real capture is slow."}, "known_error": "A random sample, of 69 levels of 25 defects, was repeated in HSE06 in a cell about twice as large, at one k-point. In gaps over 2 eV the levels moved by 0.3% of the gap on average, the relaxation energies by 1.5% of their mean and the barriers by 5% of theirs. In narrower gaps those were 1.3%, 7% and 27%, the last mostly in a few cases. Cross-sections typically moved under twofold, but at worst by over 10⁵ (in Ge). By the later, fuller set of those repeats, about one in nine distances between the minima, and one in seven Huang–Rhys factors, moved by 10% or more. Searching 26 crossings in all coordinates changed their barriers by about 20% of their mean, and lowered 5 by over 0.1 eV. In a small cell, VASP's HSE06 repeated 172 sums of the two relaxation energies to 0.3% of their mean in the wider gaps, and to 0.5% in the narrower. In one more it ended in another electronic state, and was 55% higher. A barrier that rests on an extended curve is rough. Searching 47 defects again, with three times the random moves, found a state that was over 0.1 eV lower at 5 of their 154 stable charges (3%), all in oxides.", "definitions": "Q is the mass-weighted distance along the straight line from the higher charge's minimum (x = 0) to the lower's (x = 1). A charge's relaxation energy is its energy at the other's structure above its own minimum. Its phonon energy is from the cell's curvature along Q about that minimum, and its Huang–Rhys factor counts the phonons in its relaxation. A barrier on the curves is the least classical energy at which the two states meet, with the carrier at its band's edge. Tunnelling or a crossing off the line can make a real activation energy far lower, and a repulsive centre's field adds to it. Marcus's is (released − λ)²/4λ, for the mean relaxation energy λ, where the two are within twofold. A capture is inverted if it releases more than the final charge's relaxation energy. Light's energies are vertical ones, between the level and that band's edge. They're given where they lie in the gap and both charges keep the carrier on the defect, and don't show that it glows. A width is at half height, for a Gaussian. It takes one vibration along the line for all those in the cell, and so is narrower than they would give wherever soft and stiff ones both take part. A cross-section is for direct capture by many phonons alone, into one final structure, and is the coefficient over √(3kT/m), with the density-of-states mass. It leaves out capture through excited or hydrogen-like states, other vibrations, Auger capture and light, so a real one can be far larger. The carrier is taken to be in its band, though many oxides trap holes by themselves. A host's atom between the sites, with an empty site beside it, has sometimes just swung aside by about 1 Å, with its bonds whole. A small v is a vacancy.", "notes_with_values_in_HSE06_unless_they_name_another_method": ["Some of these results are doubtful; see the notes after them."], "band_gap_eV": {"HSE06": 5.29, "DD-r²SCAN": 5.59, "HISS": 6.02, "r²SCAN": 4.36}, "level_above_valence_band_eV": {"HSE06": 0.71, "DD-r²SCAN": 0.86, "HISS": 0.92, "r²SCAN": 0.4}, "distance_between_the_minima_u½Å": {"HSE06": 0.56, "DD-r²SCAN": 0.55, "HISS": 0.58, "r²SCAN": 0.44}, "longest_move_of_an_atom_Å": {"HSE06": 0.04, "DD-r²SCAN": 0.04, "HISS": 0.04, "r²SCAN": 0.03}, "states": [{"charge": 1, "net_spin_μB": 2, "structure_in_HSE06": "One In lies on a 4-fold site of C, with 12 C at 1.88 to 2.58 Å. Only an atom's twelve nearest neighbours are counted, and others may be as near as the last.", "relaxation_is_a_rough_one_from_an_extended_curve_in": "HSE06", "relaxation_energy_eV": {"HSE06": 0.17, "DD-r²SCAN": 0.18, "HISS": 0.2, "r²SCAN": 0.1}, "phonon_energy_meV": {"HSE06": 66, "DD-r²SCAN": 67, "HISS": 67, "r²SCAN": 76}, "Huang_Rhys_factor": {"HSE06": 2.6, "DD-r²SCAN": 2.6, "HISS": 3.0, "r²SCAN": 1.3}}, {"charge": 0, "net_spin_μB": 1, "structure_in_HSE06": "One In lies on a 4-fold site of C, with 12 C at 1.89 to 2.61 Å. Only an atom's twelve nearest neighbours are counted, and others may be as near as the last.", "relaxation_energy_eV": {"HSE06": 0.19, "DD-r²SCAN": 0.21, "HISS": 0.24, "r²SCAN": 0.1}, "phonon_energy_meV": {"HSE06": 74, "DD-r²SCAN": 78, "HISS": 78, "r²SCAN": 78}, "Huang_Rhys_factor": {"HSE06": 2.6, "DD-r²SCAN": 2.7, "HISS": 3.1, "r²SCAN": 1.3}}], "electron_capture": {"reaction": "In_C(+1) + e⁻ → In_C(0)", "centre": "attractive", "energy_released_eV": {"HSE06": 4.58, "DD-r²SCAN": 4.72, "HISS": 5.1, "r²SCAN": 3.96}, "barrier_rests_on_an_extended_curve_in": "HSE06, DD-r²SCAN, HISS and r²SCAN", "barrier_on_the_curves_eV": {"HSE06": "over 2.5", "DD-r²SCAN": "over 2.5", "HISS": "over 2.5", "r²SCAN": "over 2.5"}, "Marcus's_barrier_eV": {"HSE06": "over 2.5", "DD-r²SCAN": "over 2.5", "HISS": "over 2.5", "r²SCAN": "over 2.5"}, "emitted_light_eV": {"HSE06": 4.39, "DD-r²SCAN": 4.51, "HISS": 4.86, "r²SCAN": 3.86}, "its_width_at_0_K_eV": {"HSE06": 0.28, "DD-r²SCAN": 0.3, "HISS": 0.33, "r²SCAN": 0.12}, "absorbed_light_that_frees_the_carrier_eV": {"DD-r²SCAN": 4.9, "HISS": 5.31, "r²SCAN": 4.05}, "doubts_on_the_cross_section": "In HSE06 the capture releases over three times its relaxation energy, where one vibration gives far too little, and other routes usually take over. The coupling is that of one of several orbitals of nearly the same energy, so the carrier's own may differ. An attractive centre often captures much faster through its hydrogen-like states.", "direct_multiphonon_cross_section_at_300_K_cm²": {"HSE06": "under 1e-24", "DD-r²SCAN": "under 1e-24", "HISS": "under 1e-24", "r²SCAN": "under 1e-24"}, "in_HSE06": {"coupling_eV_per_u½Å": 0.022, "coupling_taken_at": "In_C(+1)", "Sommerfeld_factor_at_300_K": 17.0}}, "hole_capture": {"reaction": "In_C(0) + h⁺ → In_C(+1)", "centre": "neutral", "energy_released_eV": {"HSE06": 0.71, "DD-r²SCAN": 0.86, "HISS": 0.92, "r²SCAN": 0.4}, "barrier_rests_on_an_extended_curve_in": "HSE06, DD-r²SCAN, HISS and r²SCAN", "barrier_on_the_curves_eV": {"r²SCAN": "0.2 to 0.4, by where the extension begins"}, "Marcus's_barrier_eV": {"HSE06": 0.38, "DD-r²SCAN": 0.58, "HISS": 0.54, "r²SCAN": 0.24}, "emitted_light_eV": {"DD-r²SCAN": 0.69, "HISS": 0.71, "r²SCAN": 0.31}, "absorbed_light_that_frees_the_carrier_eV": {"HSE06": 0.9, "DD-r²SCAN": 1.07, "HISS": 1.16, "r²SCAN": 0.5}, "doubts_on_the_cross_section": "In HSE06 the capture releases over three times its relaxation energy, where one vibration gives far too little, and other routes usually take over. The coupling is that of one of several orbitals of nearly the same energy, so the carrier's own may differ.", "direct_multiphonon_cross_section_at_300_K_cm²": {"HSE06": 2.3e-17, "DD-r²SCAN": 2.5e-18, "HISS": 2.7e-18}, "its_range_among_the_hybrids_in_decades": 1.0, "in_HSE06": {"coupling_eV_per_u½Å": 0.063, "coupling_taken_at": "In_C(+1)", "Sommerfeld_factor_at_300_K": 1.0, "coefficient_at_300_K_cm³_per_s": 3.5e-10, "cross_section_cm²": {"150 K": 2.5e-17, "450 K": 3e-17}, "its_activation_energy_near_300_K_eV": 0.01}}, "agreement_between_methods": {"the_level_lies": {"in the gap's lower half": "HSE06, DD-r²SCAN, HISS and r²SCAN"}, "the_lower_barrier_on_the_curves_is": {"the hole's": "HSE06, DD-r²SCAN and HISS"}, "the_electron's_capture_is": {"inverted": "HSE06, DD-r²SCAN, HISS and r²SCAN"}, "the_hole's_capture_is": {"inverted": "HSE06, DD-r²SCAN, HISS and r²SCAN"}, "range_of_λ_among_the_hybrids_as_percent_of_its_mean": 19}, "atoms_in_HSE06": {"orbital_that_takes_the_carrier": "By Löwdin's projections at x = 0.5 and one k-point, which can make like atoms differ, it has 25% on C2 (mostly p), 24% on C3 (mostly p) and 12% on In1 (mostly p), and 5% on the half of the atoms that is furthest from the defect.", "bonds_and_near_distances_that_change_most_Å_from_+1_to_0": ["C3–In1 1.932 → 1.891", "C2–In1 1.931 → 1.891", "C5–In1 2.576 → 2.607", "C6–In1 2.576 → 2.607", "C6–C8 1.536 → 1.508", "C7–C5 1.536 → 1.508"], "columns": "atom | place at x = 0, in Å from the defect's middle | move to x = 1, in Å | moments at x = 0 and 1, in μB", "nearest_atoms": ["In1 | 0.00 0.00 0.00 | -0.03 0.00 0.00 | 0.25 0.13", "C1 | 1.08 -1.08 -1.08 | 0.02 0.01 0.02 | 0.00 0.03", "C2 | -1.14 -1.07 1.14 | 0.04 0.00 0.00 | 0.26 0.03", "C3 | -1.14 1.14 -1.07 | 0.04 0.00 0.00 | 0.26 0.03", "C4 | 1.07 1.14 1.14 | 0.03 -0.01 -0.01 | 0.26 0.32", "C5 | -0.03 -1.80 1.84 | -0.01 -0.02 0.02 | 0.03 0.00", "C6 | -0.03 1.84 -1.80 | -0.02 0.02 -0.02 | 0.03 0.00", "C7 | -0.92 -2.69 2.73 | 0.01 -0.01 0.01 | 0.04 0.00", "C8 | -0.92 2.73 -2.69 | 0.01 0.01 -0.01 | 0.04 0.00"]}, "curves_in_HSE06": {"columns": "x | Q in u½Å | the cell's energy in eV above its own minimum, of In_C(+1) | of In_C(0). Brackets mark a point that the curve leaves out, as one charge's electrons are changing their state there or before it, and a dash one that wasn't obtained.", "points": ["-3.89 | -2.17 | 2.592 | –", "-2.86 | -1.60 | 1.399 | –", "-1.91 | -1.07 | 0.612 | –", "-0.92 | -0.52 | 0.138 | (0.388)", "0.00 | 0.00 | 0.000 | 0.193", "0.25 | 0.14 | 0.010 | 0.111", "0.50 | 0.28 | 0.042 | 0.050", "0.75 | 0.42 | 0.096 | 0.013", "1.00 | 0.56 | – | 0.000", "1.83 | 1.03 | – | 0.150", "2.65 | 1.48 | – | 0.611", "3.48 | 1.94 | – | 1.406", "4.34 | 2.43 | – | 2.604"]}, "host_crystal": {"primitive_cell_Å": ["0.0000 1.7799 -1.7799", "-1.7799 -1.7799 0.0000", "0.0000 1.7799 1.7799"], "supercell_matrix": [[-3, 0, 3], [-3, 0, -3], [-3, -6, -3]], "nearest_image_Å": 10.7, "means_over_directions_in_r²SCAN": {"optical_permittivity": 5.78, "static_permittivity": 5.78}, "masses_of_one_band_and_valley_in_HSE06": {"electron": {"density_of_states": 0.48, "harmonic_mean": 0.37}, "hole": {"density_of_states": 0.61, "harmonic_mean": 0.33}}}, "notes_on_the_results": {"notes_with_values_in_HSE06_unless_they_name_another_method": ["In DD-r²SCAN, HISS and r²SCAN the carrier changes its orbital on the defect between the minima. The curves keep to one orbital, so barriers beyond that change are less sure."]}, "run_times": ["HSE06 relaxation and search for lower electronic states in our DFT code, 3 runs (216 atoms): 27 to 46 s each on one H100.", "HSE06 in our DFT code: both charges' relaxations, the points of both curves, and the searches for lower electronic states (216 atoms): 266 s on one H100.", "HSE06 relaxation of the perfect supercell, and band edges in the primitive cell, in our DFT code (216 atoms): 9 s on one H200.", "HSE06 electron–phonon couplings with the band edges in our DFT code (216 atoms): 84 s on one H100.", "DD-r²SCAN in our DFT code: both charges' relaxations, the points of both curves, and the searches for lower electronic states (216 atoms): 294 s on one H100.", "DD-r²SCAN relaxation of the perfect supercell, and band edges in the primitive cell, in our DFT code (216 atoms): 15 s on one H200.", "HISS in our DFT code: both charges' relaxations, the points of both curves, and the searches for lower electronic states (216 atoms): 286 s on one H100.", "HISS relaxation of the perfect supercell, and band edges in the primitive cell, in our DFT code (216 atoms): 27 s on one H200.", "r²SCAN in our DFT code: both charges' relaxations, the points of both curves, and the searches for lower electronic states (216 atoms): 1,310 s on 32 vCPUs (AMD EPYC 9755).", "r²SCAN relaxation of the perfect supercell, and band edges in the primitive cell, in our DFT code (216 atoms): 27 s on 32 vCPUs (Intel Xeon)."]}